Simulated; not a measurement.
{"material": "amorphous SiO₂/largely crystalline HfO₂ with an oxide layer of 50% Ga and 50% In, at 10.9×10¹⁴ cations/cm²", "family": "thinner and thicker dipole layers between amorphous silica and largely crystalline hafnia", "design": {"dopant": "In", "codopant": "Ga", "share": 50, "cations": 12}, "added_cations_1e14_per_cm2": {"Ga": 5.44, "In": 5.44}, "method": "Learned potentials made this structure. NEP89 quenched the two films, and PET-MAD relaxed them, and then, with every mass set to 25 u, melted the middle of the stack at 5000 K, held it at 3200 K for 4.5 ps, cooled it to 1400 K in 9 ps and then to 100 K, and relaxed it. r²SCAN at 500 eV (PAW, Γ point, dipole correction) then relaxed it for up to 12 steps, towards 0.12 eV/Å. Atoms tagged 0 stayed where the potentials put them, and those tagged 2 moved as one body. The undoped stacks' and crystalline oxides' values were calculated beforehand in the DFT code, with the same PAW files. A threshold shift is the vacuum step of a blank, which is the same stack with a layer of HfO₂, less this stack's. The blank's layer has as many cations as this one. What HSE06 adds to the blank is taken from a blank with eight. No cell was tested for whether bonds still join the silica to the hafnia.", "check_against_measurements": "At this dose the method failed its check. With La, Al and Y, mean shifts from the blank were 0.37 V off, where predicting no shift gives 0.29, though the three came out in the measured order. From the stack with no layer, which wasn't the check's zero, they were 0.20 V off. The measured values were interpolated or scaled from other doses, and the other elements and quantities are unchecked at this one. No measured shift was compared for Ga. No measured shift was compared for In.", "limits": "There is no silicon channel, gate metal or fixed charge, and the layer was put at the interface by hand. The potentials have no explicit long-range electrostatics. PET-MAD's energies favour large dipoles more than r²SCAN's do, so it probably exaggerates differences between layers. The slab's free faces can set its gap. The melt's height is fixed by an assumed volume for each oxide, which the added thickness mostly repeats.", "note": "This is one small glass. Its step scatters from glass to glass by 0.6 to 1.2 V, depending on the layer, so only the mean of many is a prediction. A state's shares are as the DFT code divides it among the atoms, and another division would give other shares.", "zero_of_the_shifts": "The blank only adds HfO₂ to HfO₂, which should shift nothing, yet its vacuum step lies 0.41 ± 0.05 V from that of the stack with no layer, for an unknown cause. So the zero of these shifts is unsure by about that much, and those from the blank were mostly more negative than the measured ones. This layer's mean shift is negative from the blank and positive from the stack with no layer, so the calculation doesn't show which way it moves a threshold.", "threshold_shift_of_all_cells_V": {"mean": -0.045, "standard_error": 0.074, "cells": 126, "mean_from_the_stack_with_no_layer": 0.359}, "r2SCAN": {"vacuum_step_hafnia_less_silica_eV": -2.06, "slab_gap_eV": 2.412, "highest_filled_state_shares": {"Si": 0.02, "O": 0.95, "Hf": 0.0, "In": 0.0, "Ga": 0.02}, "lowest_empty_state_shares": {"Si": 0.02, "O": 0.5, "Hf": 0.02, "In": 0.42, "Ga": 0.04}, "threshold_shift_V": 0.148, "largest_force_left_eV_per_angstrom": 0.101, "dopants": {"Ga": {"effective_coordination_number": 3.79, "oxygen_bond_angstrom": 1.84, "share_of_its_oxygens_on_Si": 0.35, "share_of_its_oxygens_on_Hf": 0.29}, "In": {"effective_coordination_number": 4.33, "oxygen_bond_angstrom": 2.101, "share_of_its_oxygens_on_Si": 0.29, "share_of_its_oxygens_on_Hf": 0.52}}, "Si_O_Si_bridges": 42, "oxygens_on_one_Si": 12, "O_O_bonds": 0}, "structure_from_the_learned_potentials": {"cell_angstrom": [10.5, 10.5, 30.0], "elements": "Si O Si O O O O O O Si O O O O Si Si O Si O Si O O O O Si O Si Si O O Si O O Si Si Si O O O Si O Si O O O Si Si Si Si O O O O O O O O O O O Si Si O O Si O O Si O O O O O O O Hf Hf O O Hf O O O Hf O O Hf O Hf O O Hf O Hf O O Hf Hf O O Hf O O Hf O O O O Hf Hf Hf O O O O O Hf O Hf O O O O O O O O Hf Hf O O O Hf Hf Hf O O O O O O Hf Hf O In O O Ga In Ga In O O O O Ga O In O O In Ga O O O In O O Ga O O O O Ga", "tags": "000101000011010100011110011110011111011001010010000110010001110111100011112121111121212121212111112212112121222211122122222112111221221212221222111111111111111111111111111111", "positions_angstrom": [[9.522, 5.212, 6.469], [1.116, 10.161, 7.68], [8.882, 2.516, 6.462], [1.621, 9.758, 11.85], [2.77, 6.05, 5.637], [8.242, 3.213, 12.54], [8.828, 3.955, 5.686], [6.67, 3.954, 9.035], [2.35, 8.626, 5.755], [1.227, 9.735, 6.09], [9.915, 8.55, 12.724], [8.792, 5.8, 12.585], [7.623, 1.512, 6.195], [4.65, 8.033, 10.308], [9.323, 7.994, 6.409], [3.416, 4.392, 9.214], [2.025, 3.406, 5.374], [4.542, 7.228, 8.92], [2.175, 1.933, 7.425], [2.406, 0.563, 11.314], [8.586, 1.534, 10.392], [0.177, 1.344, 9.097], [1.49, 1.894, 11.522], [5.944, 7.46, 8.101], [6.15, 8.318, 6.721], [3.822, 0.758, 12.037], [8.137, 6.028, 11.052], [9.883, 8.07, 9.531], [2.701, 0.491, 9.707], [8.635, 5.38, 7.837], [1.447, 2.0, 5.968], [5.946, 0.022, 14.617], [6.271, 2.219, 11.026], [3.274, 5.498, 16.484], [9.394, 4.276, 12.884], [1.654, 3.512, 11.609], [1.71, 0.561, 5.247], [4.278, 3.067, 9.53], [4.679, 6.992, 12.812], [3.375, 7.465, 6.205], [9.518, 6.581, 5.627], [7.728, 1.9, 11.71], [7.717, 8.217, 6.301], [4.299, 5.709, 9.463], [3.365, 7.484, 7.83], [2.111, 4.739, 6.351], [0.86, 8.308, 11.963], [8.258, 4.146, 8.812], [6.875, 0.624, 7.362], [3.033, 4.495, 7.646], [9.944, 7.774, 7.915], [4.936, 9.285, 17.055], [0.188, 4.086, 11.957], [5.924, 9.937, 6.814], [8.842, 2.826, 8.06], [9.678, 9.619, 9.919], [4.935, 7.755, 5.75], [0.576, 4.932, 6.849], [10.242, 9.147, 5.721], [0.686, 7.698, 10.436], [9.252, 0.54, 9.32], [5.823, 2.649, 9.518], [5.98, 1.523, 8.354], [8.655, 7.262, 10.183], [5.559, 7.523, 11.597], [8.676, 4.675, 10.286], [6.554, 6.26, 11.201], [1.67, 0.915, 8.577], [10.326, 1.927, 6.091], [8.086, 10.448, 8.207], [2.156, 4.22, 10.236], [1.689, 7.243, 12.826], [7.352, 1.515, 19.014], [3.232, 9.241, 19.19], [1.46, 4.609, 24.748], [1.371, 10.221, 19.256], [8.466, 6.054, 23.218], [10.24, 1.053, 19.072], [8.506, 8.881, 20.827], [10.187, 7.713, 20.634], [6.694, 9.361, 19.166], [1.469, 1.042, 21.051], [6.709, 2.219, 22.742], [10.192, 2.428, 20.565], [1.454, 2.166, 24.686], [6.686, 6.447, 19.184], [3.209, 3.462, 24.325], [1.356, 6.289, 21.078], [6.71, 3.468, 24.329], [1.441, 3.576, 20.77], [4.964, 9.86, 24.745], [3.159, 2.424, 20.577], [10.207, 7.461, 22.727], [3.236, 7.835, 20.697], [8.5, 1.048, 21.087], [2.815, 1.206, 18.91], [8.513, 10.319, 19.324], [4.903, 10.294, 19.115], [6.714, 10.188, 22.932], [8.466, 9.866, 24.743], [6.709, 2.54, 20.612], [3.214, 4.932, 22.933], [5.003, 6.385, 21.144], [6.691, 7.85, 20.642], [10.21, 10.188, 22.921], [4.913, 3.634, 20.852], [3.208, 2.211, 22.737], [3.213, 6.37, 19.354], [4.964, 0.803, 23.223], [10.214, 8.715, 24.311], [1.461, 0.8, 23.21], [10.202, 2.215, 22.731], [4.745, 5.498, 17.318], [3.093, 0.891, 15.722], [8.543, 6.339, 21.041], [8.462, 2.173, 24.694], [4.964, 6.051, 23.222], [8.466, 5.303, 17.26], [3.215, 8.714, 24.315], [6.724, 7.467, 22.736], [3.217, 7.46, 22.732], [3.216, 10.184, 22.924], [4.958, 4.612, 24.753], [3.208, 3.824, 18.93], [4.969, 8.896, 20.862], [1.463, 7.418, 24.68], [6.627, 3.998, 18.976], [1.488, 5.098, 19.384], [8.455, 5.147, 19.387], [8.473, 7.423, 24.693], [6.713, 4.939, 22.939], [4.973, 1.107, 20.788], [8.461, 0.807, 23.216], [1.463, 6.046, 23.214], [4.912, 5.183, 19.528], [4.956, 2.169, 24.699], [8.45, 3.63, 20.785], [4.969, 7.419, 24.691], [8.463, 4.617, 24.75], [10.212, 4.933, 22.929], [10.174, 3.884, 18.913], [6.719, 8.716, 24.321], [10.209, 3.463, 24.321], [1.464, 9.86, 24.736], [0.473, 7.57, 17.241], [7.766, 10.46, 17.006], [7.529, 2.969, 16.257], [6.855, 1.563, 17.224], [3.108, 2.356, 17.184], [6.529, 9.477, 16.049], [4.058, 0.453, 13.953], [6.445, 8.809, 11.952], [0.94, 2.819, 16.385], [1.848, 5.693, 17.315], [3.327, 3.983, 15.842], [9.306, 7.832, 14.232], [1.657, 9.294, 17.23], [9.598, 3.661, 16.597], [10.123, 8.994, 18.845], [3.288, 9.093, 14.511], [6.564, 4.695, 16.892], [3.217, 9.546, 16.286], [1.379, 8.853, 20.781], [5.091, 1.502, 17.714], [7.666, 8.586, 14.695], [1.55, 3.674, 14.618], [9.94, 4.141, 14.436], [3.265, 6.588, 15.358], [7.07, 9.756, 13.296], [10.158, 7.014, 15.527], [2.572, 3.8, 12.924], [7.87, 0.739, 12.776], [10.304, 6.429, 19.001], [3.222, 7.424, 13.736]]}, "structure_after_r2SCAN": {"cell_angstrom": [10.5, 10.5, 30.0], "elements": "Si O Si O O O O O O Si O O O O Si Si O Si O Si O O O O Si O Si Si O O Si O O Si Si Si O O O Si O Si O O O Si Si Si Si O O O O O O O O O O O Si Si O O Si O O Si O O O O O O O Hf Hf O O Hf O O O Hf O O Hf O Hf O O Hf O Hf O O Hf Hf O O Hf O O Hf O O O O Hf Hf Hf O O O O O Hf O Hf O O O O O O O O Hf Hf O O O Hf Hf Hf O O O O O O Hf Hf O In O O Ga In Ga In O O O O Ga O In O O In Ga O O O In O O Ga O O O O Ga", "tags": "000101000011010100011110011110011111011001010010000110010001110111100011112121111121212121212111112212112121222211122122222112111221221212221222111111111111111111111111111111", "positions_angstrom": [[9.522, 5.212, 6.469], [1.116, 10.161, 7.68], [8.882, 2.516, 6.462], [1.766, 9.725, 11.842], [2.77, 6.05, 5.637], [8.207, 3.222, 12.521], [8.828, 3.955, 5.686], [6.67, 3.954, 9.035], [2.35, 8.626, 5.755], [1.227, 9.735, 6.09], [10.134, 8.415, 12.657], [8.876, 5.764, 12.622], [7.623, 1.512, 6.195], [4.696, 8.024, 10.316], [9.323, 7.994, 6.409], [3.423, 4.396, 9.2], [2.025, 3.406, 5.374], [4.542, 7.228, 8.92], [2.175, 1.933, 7.425], [2.515, 0.546, 11.29], [8.586, 1.519, 10.4], [0.185, 1.334, 9.124], [1.612, 1.875, 11.554], [5.944, 7.46, 8.101], [6.15, 8.318, 6.721], [3.946, 0.719, 11.992], [8.23, 5.992, 11.042], [9.965, 8.088, 9.513], [2.736, 0.497, 9.678], [8.635, 5.38, 7.837], [1.447, 2.0, 5.968], [6.03, -0.269, 14.51], [6.269, 2.208, 11.019], [3.418, 5.228, 16.324], [9.443, 4.179, 12.868], [1.693, 3.504, 11.561], [1.71, 0.561, 5.247], [4.283, 3.076, 9.539], [4.982, 7.145, 12.862], [3.375, 7.465, 6.205], [9.518, 6.581, 5.627], [7.718, 1.882, 11.706], [7.717, 8.217, 6.301], [4.298, 5.714, 9.475], [3.365, 7.484, 7.83], [2.111, 4.739, 6.351], [1.051, 8.246, 11.855], [8.258, 4.146, 8.812], [6.875, 0.624, 7.362], [3.033, 4.495, 7.646], [9.944, 7.774, 7.915], [5.054, 8.964, 16.911], [0.186, 3.982, 11.889], [5.924, 9.937, 6.814], [8.842, 2.826, 8.06], [9.668, 9.61, 9.933], [4.935, 7.755, 5.75], [0.576, 4.932, 6.849], [10.242, 9.147, 5.721], [0.852, 7.768, 10.289], [9.25, 0.528, 9.323], [5.824, 2.647, 9.512], [5.98, 1.523, 8.354], [8.832, 7.215, 10.246], [5.732, 7.559, 11.517], [8.717, 4.633, 10.288], [6.651, 6.235, 11.14], [1.67, 0.915, 8.577], [10.326, 1.927, 6.091], [8.086, 10.448, 8.207], [2.134, 4.212, 10.179], [1.92, 7.09, 12.552], [7.522, 1.259, 18.828], [3.349, 8.954, 19.028], [1.577, 4.335, 24.582], [1.482, 9.924, 19.085], [8.582, 5.78, 23.051], [10.363, 0.765, 18.922], [8.625, 8.605, 20.676], [10.296, 7.429, 20.465], [6.808, 9.079, 19.026], [1.59, 0.766, 20.899], [6.825, 1.944, 22.576], [10.301, 2.145, 20.4], [1.57, 1.891, 24.519], [6.805, 6.171, 19.039], [3.326, 3.187, 24.158], [1.464, 6.007, 20.906], [6.827, 3.194, 24.162], [1.557, 3.298, 20.591], [5.08, 9.585, 24.578], [3.27, 2.139, 20.418], [10.324, 7.187, 22.56], [3.347, 7.554, 20.532], [8.605, 0.773, 20.924], [2.92, 0.921, 18.761], [8.628, 10.03, 19.155], [5.016, 10.004, 18.95], [6.83, 9.914, 22.765], [8.583, 9.592, 24.576], [6.82, 2.252, 20.43], [3.33, 4.658, 22.766], [5.114, 6.114, 20.98], [6.806, 7.579, 20.487], [10.326, 9.913, 22.754], [5.024, 3.36, 20.693], [3.325, 1.937, 22.57], [3.325, 6.09, 19.192], [5.08, 0.528, 23.056], [10.33, 8.44, 24.144], [1.578, 0.525, 23.043], [10.319, 1.941, 22.564], [4.88, 5.243, 17.158], [3.22, 0.595, 15.652], [8.668, 6.058, 20.877], [8.578, 1.899, 24.528], [5.08, 5.776, 23.055], [8.554, 5.009, 17.107], [3.331, 8.439, 24.148], [6.84, 7.192, 22.569], [3.334, 7.185, 22.566], [3.332, 9.91, 22.758], [5.074, 4.337, 24.586], [3.33, 3.542, 18.766], [5.077, 8.616, 20.707], [1.579, 7.144, 24.514], [6.723, 3.714, 18.808], [1.602, 4.819, 19.212], [8.552, 4.865, 19.226], [8.59, 7.148, 24.526], [6.829, 4.664, 22.772], [5.097, 0.825, 20.625], [8.578, 0.532, 23.05], [1.579, 5.771, 23.047], [5.025, 4.907, 19.368], [5.073, 1.894, 24.532], [8.554, 3.355, 20.621], [5.085, 7.144, 24.524], [8.579, 4.342, 24.583], [10.329, 4.658, 22.762], [10.275, 3.59, 18.749], [6.835, 8.442, 24.154], [10.325, 3.188, 24.154], [1.581, 9.585, 24.569], [0.54, 7.272, 17.036], [7.871, 10.117, 16.861], [7.651, 2.634, 16.107], [6.968, 1.226, 17.056], [3.219, 2.089, 17.046], [6.643, 9.14, 15.88], [4.133, 0.146, 13.857], [6.714, 8.812, 11.721], [1.06, 2.551, 16.242], [1.982, 5.415, 17.141], [3.478, 3.705, 15.706], [9.385, 7.461, 13.971], [1.746, 8.975, 17.108], [9.702, 3.359, 16.485], [10.216, 8.701, 18.68], [3.271, 8.852, 14.417], [6.665, 4.352, 16.71], [3.313, 9.256, 16.194], [1.485, 8.571, 20.613], [5.217, 1.207, 17.595], [7.811, 8.351, 14.494], [1.655, 3.509, 14.538], [10.022, 3.962, 14.383], [3.382, 6.283, 15.165], [7.253, 9.641, 13.187], [10.26, 6.712, 15.31], [2.604, 3.907, 12.846], [7.884, 0.75, 12.803], [10.421, 6.142, 18.818], [3.358, 7.209, 13.601]]}, "run_times": ["melt and quench of 2 cells with the learned potential PET-MAD, 64 runs (174 atoms): 2,272 to 5,808 s each on 4 vCPUs (AMD EPYC, Intel Xeon).", "r²SCAN relaxation, 127 runs (174 atoms): 98 to 1,355 s each on 16 vCPUs (AMD EPYC, Intel Xeon).", "HSE06 single point, 4 runs (174 atoms): 565 to 763 s each on 16 vCPUs (AMD EPYC)."]}